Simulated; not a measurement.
{"formula": "C4H10ClNO3", "space_group": "P2_1", "property": "orbital make-up of the electronic states", "method": {"name": "r²SCAN+rVV10, with Löwdin's projections of the states", "program": "our DFT code", "known_error": "In our tests on 61 crystals, our DFT code and VASP agreed within 0.05 eV on a centre and 1 point on a share nine times in ten, but another choice of orbitals often changes a share by 10 to 60% of itself, and typically moves a centre by 0.1 eV, or by 0.3 for an early metal's d and 0.7 for a metal's p."}, "notes": ["Our DFT code projects the states on free atoms' orbitals, made orthogonal by Löwdin's method, and our own script averages over energy, so counts and shares are approximate.", "A shell's centre is the mean energy of the middle 80% of its filled states, over all its element's atoms, and its marks are the means around their 10% and 90% points. Its count includes its share of the bonds, so a formally empty shell has one too.", "Energies are from the valence-band top, and states are counted down to −12 eV. A shell may have gaps between its marks, so its centre is a mean and needn't be a level. Weight in a distant band can pull a mark far out, and the centre too.", "The shares of the highest filled and the lowest empty state are means over any states that are degenerate with them. Those within 0.3 eV can differ, since a flatter band nearby can outweigh that state.", "The rest of the states lies in shells that aren't named, such as most elements' outer s, or in no orbital, as between the atoms.", "The remaining notes are on the crystal's structure and ground state.", "In a crystal of molecules, the gap in r²SCAN+rVV10 was typically 35 to 45% narrower than by G₀W₀ in our tests."], "caution": "Some of these results are doubtful; see the notes after them.", "values": {"filled_shells": {"C 2p": {"electrons_per_atom": 2.6, "centre_eV": -4.83, "lower_mark_eV": -8.5, "upper_mark_eV": -1.9}, "H 1s": {"electrons_per_atom": 0.6, "centre_eV": -5.35, "lower_mark_eV": -10.0, "upper_mark_eV": -1.5}, "O 2p": {"electrons_per_atom": 4.6, "centre_eV": -3.15, "lower_mark_eV": -7.5, "upper_mark_eV": -0.2}, "N 2p": {"electrons_per_atom": 3.9, "centre_eV": -6.83, "lower_mark_eV": -8.7, "upper_mark_eV": -3.4}, "Cl 3p": {"electrons_per_atom": 5.7, "centre_eV": -0.53, "lower_mark_eV": -1.2, "upper_mark_eV": -0.3}}, "shares_within_0.3_eV_of_the_valence_band_top_percent": {"O 2p": 59, "Cl 3p": 22, "H 1s": 9, "C 2p": 7, "N 2p": 1, "the rest": 2}, "shares_within_0.3_eV_of_the_conduction_band_bottom_percent": {"C 2p": 51, "O 2p": 34, "H 1s": 8, "the rest": 7}, "shares_of_the_highest_filled_state_percent": {"O 2p": 65, "Cl 3p": 14, "H 1s": 10, "C 2p": 8, "N 2p": 1, "the rest": 2}, "shares_of_the_lowest_empty_state_percent": {"C 2p": 38, "O 2p": 25, "H 1s": 20, "the rest": 17}}, "structure": {"cell": {"a": 5.193, "b": 6.337, "c": 11.38, "beta": 88.35}, "sites": [["C", "2a", 0.1765, 0, 0.2343], ["C", "2a", 0.2384, 0.1165, 0.3467], ["C", "2a", 0.2591, 0.0958, 0.5515], ["C", "2a", 0.3088, 0.7879, 0.2224], ["H", "2a", 0.0326, 0.4781, 0.7678], ["H", "2a", 0.1384, 0.2349, 0.563], ["H", "2a", 0.1237, 0.2616, 0.1282], ["H", "2a", 0.2174, 0.9781, 0.6187], ["H", "2a", 0.2531, 0.0566, 0.0558], ["H", "2a", 0.2447, 0.6855, 0.2949], ["H", "2a", 0.2523, 0.7139, 0.1399], ["H", "2a", 0.3399, 0.1958, 0.808], ["H", "2a", 0.4362, 0.2029, 0.1445], ["H", "2a", 0.4614, 0.1399, 0.5515], ["O", "2a", 0.2034, 0.995, 0.4406], ["O", "2a", 0.3073, 0.2988, 0.3483], ["O", "2a", 0.4219, 0.3246, 0.7774], ["N", "2a", 0.255, 0.139, 0.1348], ["Cl", "2a", 0.2299, 0.9122, 0.8899]], "relaxed_in": "r²SCAN+rVV10", "starting_structure": "a measured one from the Crystallography Open Database"}, "ground_state": {"method": "r²SCAN+rVV10", "program": "our DFT code", "energy_above_hull_meV_per_atom": 181, "magnetic_order": "none"}, "notes_on_the_results": {"notes": ["What a shell has below the lowest energy that is counted, as in the 2s bands of N, O and F, is left out, so its count can be short. That limit may run through a band here, so the marks and centres of H 1s may depend on it."]}, "run_times": {"this_property": ["Our DFT code, r²SCAN+rVV10 single point with density of states (38 atoms, 60 k-points, 495-point k-mesh for the density of states): 50 s on 16 vCPUs (AMD EPYC)."]}}